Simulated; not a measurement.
{"formula": "RbMgCrCl6", "space_group": "P312", "property": "relaxed structure and formation energy", "method": {"name": "r²SCAN+U+rVV10 (U = 1 eV on Cr)", "program": "dft", "known_error": "On oxides and halides with a U in our tests, it missed measured formation enthalpies by 0.03 eV per atom and volumes by 2% on average. Its competing phases and elements may have used any of our builds. Put on one zero, their energies agreed within 0.13 meV per atom in nine of ten, but about one magnetic run in fifty ended in another state."}, "notes": ["A learned potential took the relaxation's first steps, and DFT finished it. No distortion of lower symmetry was looked for, except any that an order of spins or orbitals brings, so the crystal may be unstable against one.", "The hull is built from a list of measured and predicted phases of these elements, in the same method. Most of those were relaxed by a learned potential and then loosely by DFT, which in a few left the potential's cell as it was.", "The energies of the metals with a U, and of O₂, F₂ and Cl₂, each have a shift that is fitted to measured formation enthalpies.", "The formation energy is relative to bcc Rb, hcp Mg, Cr's fitted energy and Cl₂'s fitted energy.", "Our list of phases has no other structure of this formula, so none was compared.", "In our tests on five chlorides and bromides, the gap in r²SCAN with a U was up to 1.5 eV too narrow.", "r²SCAN+U+rVV10 can choose the wrong magnetic order, or give one to a crystal that really has none."], "caution": "Some of these results are doubtful; see the notes after them.", "values": {"formation_energy_eV_per_atom": -1.86, "energy_above_hull_meV_per_atom": 27, "band_gap_eV": 2.94, "gap_is_direct": false, "least_direct_gap_eV": 2.95, "density_g_per_cm3": 2.5, "volume_Å3_per_atom": 27.62, "magnetic_order": "ferromagnetic", "kind_of_order_is_decided_in_this_method": false, "net_moment_μB_per_formula_unit": 3.0, "dimensions_of_bonding": 3, "is_polar": false, "nearest_neighbours_Å": {"Cr–Cl": 2.36, "Mg–Cl": 2.49, "Rb–Cl": 3.23}, "neighbours": {"Rb": "6 Cl at 3.23 Å [RbCl₆ octahedron, angles 76 to 106°]", "Mg": "6 Cl at 2.49 Å [MgCl₆ octahedron, angles 81 to 95°]", "Cr": "6 Cl at 2.36 Å [CrCl₆ octahedron, angles 86 to 95°]", "Cl": "1 Cr at 2.36 Å, 1 Mg at 2.49 Å and 1 Rb at 3.23 Å"}, "shortest_distances_of_other_pairs_Å": {"Mg–Cr": 3.62}, "lowest_mixture_of_other_formulas": [{"formula": "Rb3Cr2Cl9", "space_group": "P6_3/mmc", "share_of_atoms": 0.518, "formation_energy_eV_per_atom": -1.846, "structure_is_by_analogy": true}, {"formula": "MgCl2", "space_group": "R-3m", "share_of_atoms": 0.333, "formation_energy_eV_per_atom": -2.155, "structure_is_from": "the Materials Project"}, {"formula": "CrCl3", "space_group": "R-3", "share_of_atoms": 0.148, "formation_energy_eV_per_atom": -1.428, "structure_is_from": "the Materials Project"}], "energy_above_that_mixture_meV_per_atom": 27}, "structure": {"cell": {"a": 6.274, "c": 7.293}, "sites": [["Rb", "1a", 0, 0, 0], ["Mg", "1d", "1/3", "2/3", 0.5], ["Cr", "1f", "2/3", "1/3", 0.5], ["Cl", "6l", 0.3726, 0.0152, 0.3123]], "relaxed_in": "r²SCAN+U+rVV10 (U = 1 eV on Cr)", "before_relaxation": {"source": "a calculated one from the Alexandria database", "space_group": "P312", "cell": {"a": 6.387, "c": 7.416}, "sites": [["Rb", "1a", 0, 0, 0], ["Mg", "1d", "1/3", "2/3", 0.5], ["Cr", "1f", "2/3", "1/3", 0.5], ["Cl", "6l", 0.3791, 0.0173, 0.3146]]}}, "notes_on_the_results": {"notes": ["The lowest orders that were compared lie within 1 meV per magnetic atom of each other, so in this method the crystal would order only below about 10 K, if at all, unless other pairs of spins couple more strongly.", "Through its 6 Cl, Mg shares edges with 3 Cr. Through its 6 Cl, Cr shares edges with 3 Mg. That count leaves out Rb.", "The magnetic order is undecided, since the lowest states are too close to rank with confidence.", "Occupations of the d shells' natural orbitals, out of 1 for each spin, with U = 1 eV on Cr: Cr, majority 0.98 × 3, 0.37 × 2 and minority 0.25 × 2, 0.08 × 3.", "The band gap is indirect, from a point near k = (0.33, 0.33, 0.01) to a point near k = (0.36, 0.29, 0.28). At their nearest, the two edges' k-points lie 0.23 Å⁻¹ apart. Both edges of the gap belong to the majority spin. The least direct gap within one spin lies at a point near k = (0.33, 0.33, 0.14). Here k is in the reciprocal axes of the conventional cell."]}, "run_times": {"relaxation_and_ground_state": ["The learned potential PET-OMat, first guess at the structure, which DFT may not use (9 atoms): 14 s on 4 vCPUs (AMD EPYC).", "r²SCAN+U+rVV10 single point, 5 runs (spin-polarised): from 13 s (9 atoms, 48 k-points) to 32 s (9 atoms, 180 k-points) on 4 vCPUs (Intel Xeon), summing to 1.7 min.", "r²SCAN+U+rVV10 single point, 4 runs (spin-polarised): from 14 s (18 atoms, 32 k-points, light settings) to 25 s (18 atoms, 96 k-points) on 16 vCPUs (Intel Xeon), summing to 74 s.", "r²SCAN+U+rVV10 relaxation (9 atoms, 48 k-points, spin-polarised, 5 steps): 9 s on 16 vCPUs (Intel Xeon).", "r²SCAN+U+rVV10 single point (9 atoms, 4×4×4 k-mesh, light settings): 17 s on 4 vCPUs (Intel Xeon).", "r²SCAN+U+rVV10 single point with band energies, 3 runs (9 atoms, 192 k-points, spin-polarised): from 10 s (bands at 47 k-points) to 23 s (bands at 56 k-points) on 16 vCPUs, summing to 45 s.", "Together these used 43 vCPU-minutes."]}}